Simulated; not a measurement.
{"formula": "NH4In(C2O4)2·2H2O", "space_group": "P6_222", "property": "effective masses", "method": {"name": "r²SCAN+rVV10 without spin–orbit coupling or phonons, as the bare bands' conductivity masses, averaged over each edge's carriers at 300 K", "program": "The DFT code and BoltzTraP2 26.3.1"}, "notes": ["A carrier's mass is the harmonic mean over directions.", "The distance to the next band is the least at one k-point, among the states within 0.1 eV of the edge.", "A density-of-states mass gives the effective density of states at 300 K, and can lie under the conductivity mass where a band isn't parabolic.", "Values are capped at 50 mₑ. A heavier mass is only rough, and the interpolation's noise can make it far too light.", "The remaining notes are on the crystal's structure and ground state.", "The gap in r²SCAN+rVV10 is typically 20 to 30% too narrow, by our tests."], "caution": "Some of these results are doubtful; see the notes after them.", "structure": {"cell": {"a": 8.958, "c": 11.408}, "sites": [["N", "3a", 0, 0, 0], ["H", "12k", 0.026, 0.1038, 0.281], ["H", "12k", 0.0997, 0.3585, 0.1787], ["In", "3c", 0.5, 0, 0], ["C", "6j", 0.2103, 0.4206, 0.5], ["C", "6j", 0.3099, 0.6198, 0.5], ["O", "6h", 0.2445, 0, 0.5], ["O", "12k", 0.0772, 0.3454, 0.5614], ["O", "12k", 0.2435, 0.5516, 0.7769]], "relaxed_in": "r²SCAN+rVV10", "starting_structure": "a calculated one from the Materials Project"}, "values": {"electron_mass_mₑ": 11, "electron_masses_by_direction_mₑ": {"in the ab plane": 11, "along c": 11}, "electron_density_of_states_mass_mₑ": 8.1, "effective_density_of_conduction_states_at_300_K_per_cm3": 5.8e+20, "conduction_bottom_at": "Γ", "distance_to_the_next_conduction_band_eV": 0.0, "hole_mass_mₑ": 17, "hole_masses_by_direction_mₑ": {"in the ab plane": 13, "along c": "over 50"}, "hole_density_of_states_mass_mₑ": 14, "effective_density_of_valence_states_at_300_K_per_cm3": 1.3e+21, "valence_top_at": "L", "distance_to_the_next_valence_band_eV": 0.0}, "ground_state": {"method": "r²SCAN+rVV10", "program": "dft", "energy_above_hull_meV_per_atom": 42, "magnetic_order": "none"}, "notes_on_the_results": {"notes": ["Holes, whose edge lies at L: 12.8 mₑ in the ab plane and 58 along c, with a harmonic mean of 17.3. Their density-of-states mass, with all bands and valleys, is 13.8 mₑ. At the edge's own wavevector, the next band lies 0.10 eV lower. Among the states within 0.1 eV of the edge, that vertical distance falls to zero."], "on_the_method": {"known_error": "We have no test on bands as narrow as its electrons' and holes', whose masses depend strongly on the functional, and whose real carriers often hop as small polarons."}}, "run_times": {"this_property": ["r²SCAN+rVV10 single point with band energies, 6 runs (72 atoms, 18 k-points): from 14 s (bands at 1 k-point) to 2.5 min (bands at 320 k-points) on 16 vCPUs (AMD EPYC), summing to 6.8 min.", "BoltzTraP2, band interpolation and Boltzmann transport (72 atoms, 15 bands, 81 irreducible k-points): 6 s on 4 vCPUs (AMD EPYC).", "Together these used 1.8 vCPU-hours."]}}